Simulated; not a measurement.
{"formula": "V12NiGe3", "space_group": "Pmmm", "property": "relaxed structure and formation energy", "method": {"name": "r²SCAN", "program": "dft", "known_error": "On magnetic metals in our tests, it missed measured formation enthalpies by 0.08 eV per atom and volumes by 2% on average. Its competing phases and elements may have used any of our builds. Put on one zero, their energies agreed within 0.13 meV per atom in nine of ten, but about one magnetic run in fifty ended in another state."}, "notes": ["A learned potential took the relaxation's first steps, and DFT finished it. No distortion of lower symmetry was looked for, except any that an order of spins or orbitals brings, so the crystal may be unstable against one.", "The hull is built from a list of measured and predicted phases of these elements, in the same method. Most of those were relaxed by a learned potential and then loosely by DFT, which in a few left the potential's cell as it was.", "In our tests the cohesive energies of 22 transition metals missed by 0.4 eV per atom on average, and a compound carries its elements' errors in proportion.", "The states at the Fermi level are averaged over about 0.1 eV.", "A label such as V1 counts that element's sites, in the structure's order.", "The formation energy is relative to bcc V, ferromagnetic fcc Ni and diamond Ge.", "Our list of phases has no other structure of this formula, so none was compared."], "caution": "Some of these results are doubtful; see the notes after them.", "values": {"formation_energy_eV_per_atom": -0.316, "energy_above_hull_meV_per_atom": 15, "cohesive_energy_eV_per_atom": 4.84, "band_gap_eV": 0.0, "states_at_fermi_level_per_eV_per_atom": 1.14, "unenhanced_sommerfeld_coefficient_mJ_per_K2_per_mol_of_atoms": 2.7, "density_g_per_cm3": 7.03, "volume_Å3_per_atom": 13.11, "magnetic_order": "antiferromagnetic", "kind_of_order_is_decided_in_this_method": false, "net_moment_μB_per_formula_unit": 0.0, "dimensions_of_bonding": 3, "is_polar": false, "nearest_neighbours_Å": {"V–V": 2.21, "V–Ni": 2.6, "V–Ge": 2.61}, "neighbours": {"V1 and V3": "10 V (2 at 2.21 to 2.41 and 8 at 2.85 to 2.90 Å), 2 Ni at 2.60 to 2.62 Å and 2 Ge at 2.65 to 2.67 Å", "V2 and V4": "10 V (2 at 2.33 to 2.46 and 8 at 2.88 to 2.92 Å) and 4 Ge at 2.61 to 2.66 Å", "V5": "10 V (2 at 2.34 to 2.37 and 8 at 2.85 to 2.92 Å), 1 Ni at 2.60 Å and 3 Ge (2 at 2.64 and 1 at 2.66 Å)", "Ni": "12 V (8 at 2.60 and 4 at 2.62 Å) [distorted icosahedron]", "Ge1 and Ge2": "12 V at 2.61 to 2.67 Å [icosahedron]"}, "lowest_mixture_of_other_formulas": [{"formula": "V3Ge", "space_group": "Pm-3n", "share_of_atoms": 0.75, "formation_energy_eV_per_atom": -0.384, "structure_is_from": "the Materials Project"}, {"formula": "V3Ni", "space_group": "Pm-3n", "share_of_atoms": 0.25, "formation_energy_eV_per_atom": -0.17, "structure_is_from": "the Materials Project"}], "energy_above_that_mixture_meV_per_atom": 15}, "structure": {"cell": {"a": 4.715, "b": 4.718, "c": 9.426}, "sites": [["V", "2m", 0, 0.2557, 0], ["V", "2n", 0, 0.247, 0.5], ["V", "2s", 0.5, 0, 0.1171], ["V", "2s", 0.5, 0, 0.3693], ["V", "4x", 0.2514, 0.5, 0.2467], ["Ni", "1f", 0.5, 0.5, 0], ["Ge", "1h", 0.5, 0.5, 0.5], ["Ge", "2q", 0, 0, 0.2507]], "relaxed_in": "r²SCAN", "before_relaxation": {"source": "a guess, made by putting other elements into another crystal's structure, and relaxing or resizing it with learned potentials", "space_group": "Pmmm", "cell": {"a": 4.705, "b": 4.711, "c": 9.436}, "sites": [["V", "2m", 0, 0.2544, 0], ["V", "2n", 0, 0.2489, 0.5], ["V", "2s", 0.5, 0, 0.1189], ["V", "2s", 0.5, 0, 0.3706], ["V", "4x", 0.252, 0.5, 0.2461], ["Ni", "1f", 0.5, 0.5, 0], ["Ge", "1h", 0.5, 0.5, 0.5], ["Ge", "2q", 0, 0, 0.251]]}}, "notes_on_the_results": {"notes": ["The relaxed crystal is itself among the listed phases, one built by analogy with a form of V₁₂NiSi₃.", "The magnetic order is undecided, since the lowest states are too close to rank with confidence. DFT often gives a metal weak moments that the real one lacks, so this one's may not be real."]}, "run_times": {"relaxation_and_ground_state": ["The learned potential PET-OMat, first guess at the structure, which DFT may not use (16 atoms): 10 s on 4 vCPUs (AMD EPYC).", "r²SCAN single point, 2 runs (16 atoms): 16 s (168 k-points, light settings) and 22 s (48 k-points, spin-polarised) on 4 vCPUs (AMD EPYC).", "r²SCAN single point, 16 runs (spin-polarised): from 11 s (16 atoms, 168 k-points, light settings) to 1.9 min (32 atoms, 224 k-points) on 16 vCPUs, summing to 7.7 min.", "r²SCAN relaxation, 2 runs (spin-polarised): 68 s (16 atoms, 180 k-points, 7 steps) and 4.5 min (32 atoms, 224 k-points, 8 steps) on 16 vCPUs (AMD EPYC).", "r²SCAN single point with band energies (32 atoms, 224 k-points, bands at 134 k-points, spin-polarised): 2.6 min on 16 vCPUs (AMD EPYC).", "Together these used 4.3 vCPU-hours."]}}